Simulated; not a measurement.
{"formula": "Tl2InPaSe4", "space_group": "P2/m", "property": "orbital make-up of the electronic states", "method": {"name": "r²SCAN+rVV10, with Löwdin's projections of the states", "program": "our DFT code", "known_error": "In our tests on 61 crystals, our DFT code and VASP agreed within 0.05 eV on a centre and 1 point on a share nine times in ten, but another choice of orbitals often changes a share by 10 to 60% of itself, and typically moves a centre by 0.1 eV, or by 0.3 for an early metal's d and 0.7 for a metal's p."}, "notes": ["Our DFT code projects the states on free atoms' orbitals, made orthogonal by Löwdin's method, and our own script averages over energy, so counts and shares are approximate.", "A shell's centre is the mean energy of the middle 80% of its filled states, over all its element's atoms, and its marks are the means around their 10% and 90% points. Its count includes its share of the bonds, so a formally empty shell has one too.", "In reality the 5f states of Pa are much changed by spin–orbit coupling and by correlation, which are left out, so their figures are only a rough guide.", "Densities of states are of both spins, and are converged to about 5%, except beside narrow peaks and in dips. Those at the Fermi level are averaged over about 0.1 eV, so beside a steep edge they take in its tail.", "The rest of the states lies in shells that aren't named, such as most elements' outer s, or in no orbital, as between the atoms. Most metals' empty p shells aren't projected on, so their neighbours' counts and shares take in part of that weight.", "The d shell of Pa is wide enough to take in part of the neighbours' states, so its weight in the filled states and at the Fermi level can be too high.", "These states are calculated without spin–orbit coupling, which would split In 5p, Se 4p and Tl 6p.", "The remaining notes are on the crystal's structure and ground state.", "Few compounds of Pa have been made, so a missing competing phase is likelier than usual.", "A partly filled 5f shell has several states in r²SCAN, and a calculation can end in one that is up to 0.1 eV per atom above the lowest, with another gap and another ranking of the magnetic orders.", "r²SCAN puts the filled 5f levels of protactinium too high and the empty ones too low, which can close a gap.", "r²SCAN+rVV10 can give a metal moments that are too large, or that the real one lacks, and can choose the wrong order."], "caution": "The crystal's structure or ground state is in some doubt; see the notes after the results.", "structure": {"cell": {"a": 7.488, "b": 4.106, "c": 7.908, "beta": 106.92}, "sites": [["Tl", "1a", 0, 0, 0], ["Tl", "1e", 0.5, 0.5, 0], ["In", "1f", 0, 0.5, 0.5], ["Pa", "1g", 0.5, 0, 0.5], ["Se", "2m", 0.2521, 0, 0.7069], ["Se", "2n", 0.2738, 0.5, 0.2913]], "relaxed_in": "r²SCAN+rVV10", "starting_structure": "a calculated one from the Alexandria database"}, "values": {"filled_shells": {"Tl 6s": {"electrons_per_atom": 1.9, "centre_eV": -5.46, "lower_mark_eV": -6.9, "upper_mark_eV": -1.9}, "Tl 6p": {"electrons_per_atom": 0.9, "centre_eV": null, "lower_mark_eV": null, "upper_mark_eV": -1.9}, "In 5s": {"electrons_per_atom": 1.5, "centre_eV": -3.95, "lower_mark_eV": -7.8, "upper_mark_eV": -0.1}, "In 5p": {"electrons_per_atom": 1.3, "centre_eV": null, "lower_mark_eV": null, "upper_mark_eV": -2.5}, "Pa 6d": {"electrons_per_atom": 2.6, "centre_eV": null, "lower_mark_eV": null, "upper_mark_eV": -1.1}, "Pa 5f": {"electrons_per_atom": 1.7, "centre_eV": -1.47, "lower_mark_eV": -3.5, "upper_mark_eV": -0.2}, "Se 4p": {"electrons_per_atom": 4.4, "centre_eV": -3.24, "lower_mark_eV": -5.5, "upper_mark_eV": -1.9}}, "states_at_the_fermi_level_per_eV_per_atom": 0.4, "mean_states_per_eV_per_atom_in_ranges_from_the_fermi_level": {"−1.5 to 0 eV": 0.2, "−0.3 to 0 eV": 0.47, "0 to 0.3 eV": 0.3, "0 to 1.5 eV": 1.13}, "shares_at_the_fermi_level_percent": {"Pa 5f": 29, "In 5s": 28, "Se 4p": 19, "Pa 6d": 14, "Tl 6p": 5, "Tl 6s": 1, "In 5p": 1, "the rest": 4}, "states_at_the_fermi_level_per_eV_per_atom_of_its_element": {"Tl 6s": 0.02, "Tl 6p": 0.078, "In 5s": 0.89, "In 5p": 0.016, "Pa 6d": 0.46, "Pa 5f": 0.91, "Se 4p": 0.15}}, "ground_state": {"method": "r²SCAN+rVV10", "program": "our DFT code", "energy_above_hull_meV_per_atom": 64, "magnetic_order": "antiferromagnetic", "kind_of_order_is_decided_in_this_method": false}, "notes_on_the_results": {"notes": ["Part of Tl 6p lies far down, among the s bands, which pull its lower mark down to −13.3 eV, and can pull its centre too, which comes out at −4.96 eV, so neither is given as a value.", "Part of In 5p lies far down, among the s bands, which pull its lower mark down to −13.4 eV, and can pull its centre too, which comes out at −5.59 eV, so neither is given as a value.", "Part of Pa 6d lies far down, among the s bands, which pull its lower mark down to −13.4 eV, and can pull its centre too, which comes out at −4.74 eV, so neither is given as a value.", "Energies are from the Fermi level, and states are counted down to −12 eV, or −17 for Tl 6s, Tl 6p, In 5s, In 5p, Pa 6d and Se 4p. A shell may have gaps between its marks, so its centre is a mean and needn't be a level. Weight in a distant band can pull a mark far out, and the centre too.", "Within 1.5 eV of the Fermi level the density of states, per eV and atom and averaged over about 0.1 eV, is highest (2.20) at +1.05 eV. It stays above half of that from +0.58 to +1.43 eV. Within 1.5 eV of the Fermi level it is lowest (0.021) at −0.95 eV.", "The remaining notes are on the crystal's structure and ground state.", "The ground state's moments on protactinium are the spins alone, without the orbital moments that spin–orbit coupling brings. The real moments on protactinium, and their order, may be quite different, or they may vanish.", "The magnetic order is undecided, since the lowest states are too close to rank with confidence."]}, "run_times": {"this_property": ["Our DFT code, r²SCAN+rVV10 single point with density of states (16 atoms, 135 k-points, 720-point k-mesh for the density of states, spin-polarised): 2.8 min on 16 vCPUs (Intel Xeon)."]}}